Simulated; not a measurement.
{"formula": "Hg2Mn3O8", "space_group": "C2/m", "property": "band gap", "method": {"name": "HSE06, without phonons or spin–orbit coupling, but for the values that name the coupling", "program": "dft", "known_error": "In our tests on 44 magnetic insulators of 3d metals, HSE06 missed the measured gap, mostly an edge of absorption, by 0.7 eV on average, and was usually too wide."}, "notes": ["Whether the gap is direct is judged in the zone of the magnetic cell, which is twice as large as the crystal's primitive cell and folds its bands.", "Excitations within a partly filled d shell can absorb light far below this gap.", "That is with the moments along c, and is only an estimate, since a magnet's band edges may be other states in the two methods.", "The remaining notes are on the crystal's structure and ground state.", "r²SCAN+U can choose the wrong magnetic order, or give one to a crystal that really has none."], "values": {"band_gap_eV": 2.69, "gap_type": "indirect", "least_direct_gap_eV": 2.82, "band_gap_with_spin_orbit_eV": 2.66, "sizes_of_the_largest_moments_within_atomic_spheres_μB": {"Mn": 2.69}}, "structure": {"cell": {"a": 10.989, "b": 5.832, "c": 4.979, "beta": 107.33}, "sites": [["Hg", "4i", 0.278, 0, 0.8384], ["Mn", "2a", 0, 0, 0], ["Mn", "4h", 0, 0.2569, 0.5], ["O", "4i", 0.0936, 0, 0.3927], ["O", "4i", 0.3998, 0, 0.5528], ["O", "8j", 0.0992, 0.2222, 0.8809]], "relaxed_in": "r²SCAN+U (U = 1.7 eV on Mn)", "starting_structure": "a calculated one, made by putting other elements into a structure from the Materials Project or the Crystallography Open Database and relaxing it with the learned potential PET-OMat"}, "ground_state": {"method": "r²SCAN+U", "program": "dft", "energy_above_hull_meV_per_atom": 0, "band_gap_eV": 1.59, "band_gap_with_spin_orbit_eV": 1.56, "magnetic_order": "antiferromagnetic"}, "notes_on_the_results": {"notes": ["The gap with spin–orbit coupling is HSE06's, less the 0.03 eV that the coupling takes from the gap in r²SCAN+U on this structure."]}, "run_times": {"this_property": ["HSE06 single point with band energies (26 atoms, 30 k-points, bands at 12 k-points, spin-polarised): 2.3 min on 16 vCPUs (Intel Xeon)."]}}